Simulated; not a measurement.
{"formula": "KCoF4", "space_group": "Cmcm", "property": "band gap", "method": {"name": "HSE06, without phonons or spin–orbit coupling", "program": "dft", "known_error": "In our tests on 44 magnetic insulators of 3d metals, HSE06 missed the measured gap, mostly an edge of absorption, by 0.7 eV on average, and was usually too wide."}, "notes": ["Whether the gap is direct is judged in the zone of the magnetic cell, which is twice as large as the crystal's primitive cell and folds its bands.", "Excitations within a partly filled d shell can absorb light far below this gap.", "The remaining notes are on the crystal's structure and ground state.", "r²SCAN+U can choose the wrong magnetic order, or give one to a crystal that really has none."], "values": {"band_gap_eV": 4.36, "gap_type": "direct", "least_direct_gap_eV": 4.36, "sizes_of_the_largest_moments_within_atomic_spheres_μB": {"Co": 3.15, "F": 0.15}}, "structure": {"cell": {"a": 3.953, "b": 11.684, "c": 7.676}, "sites": [["K", "4c", 0, 0.2762, 0.25], ["Co", "4a", 0, 0, 0], ["F", "4b", 0, 0.5, 0], ["F", "4c", 0, 0.0378, 0.25], ["F", "8f", 0, 0.153, 0.5484]], "relaxed_in": "r²SCAN+U (U = 2.3 eV on Co)", "starting_structure": "a calculated one, made by putting other elements into a structure from the Materials Project or the Crystallography Open Database and relaxing it with the learned potential PET-OMat"}, "ground_state": {"method": "r²SCAN+U", "program": "dft", "energy_above_hull_meV_per_atom": 9, "band_gap_eV": 2.74, "magnetic_order": "antiferromagnetic"}, "notes_on_the_results": {"notes": ["The remaining notes are on the crystal's structure and ground state.", "The crystal lies 9 meV per atom above another structure of this formula, one built by analogy with a form of KMnF₄, in space group Pbcm."]}, "run_times": {"this_property": ["HSE06 single point with band energies (24 atoms, 24 k-points, bands at 7 k-points, spin-polarised): 39 s on 16 vCPUs (AMD EPYC)."]}}